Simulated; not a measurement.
{"formula": "CaSn2Te3", "space_group": "Immm", "property": "shifts of the vibrations at Γ with pressure", "method": {"name": "harmonic modes at Γ, from force constants by displacements in r²SCAN+rVV10, in cells with 2% less and more volume, with the shape and atoms relaxed", "program": "The DFT code, with our own scripts for the modes and their slopes", "known_error": "In our tests on 14 insulators without moments, half of 62 measured slopes, all under 10 cm⁻¹ per GPa, were met within 0.4, and nine in ten within 1.1."}, "notes": ["A Grüneisen parameter is −d ln ν/d ln V, and a slope is that times the frequency over the bulk modulus, both at zero pressure and 0 K.", "Under 50 cm⁻¹ neither a Grüneisen parameter nor a slope counts as a value, since a small error in the forces can change them much.", "In our tests, two codes' Grüneisen parameters differed by up to 0.15 for lines above 170 cm⁻¹, and mostly by up to 0.4 for those from 90 to 150, and none under 90 was compared. For a line near 90 cm⁻¹ that pressure softens fast, they were −5.9 and −4.4.", "Polar modes are taken at their transverse frequencies.", "The values leave out spin–orbit coupling.", "The remaining notes are on the crystal's structure and ground state.", "Without spin–orbit coupling, a narrow gap in r²SCAN+rVV10 of a compound of Sb, Te, Hg or Tl can be too wide as well as too narrow.", "With spin–orbit coupling a gap in r²SCAN+rVV10 is usually too narrow, so it needn't be nearer the real one than the gap without."], "caution": "Some of these results are doubtful; see the notes after them.", "values": {"highest_mode_slope_cm-1_per_GPa": 8.7, "highest_mode_gruneisen_parameter": 2.22, "least_gruneisen_parameter_of_modes_from_50_cm-1": -0.2, "modes": [{"frequency_cm-1": 22, "symmetry": "B2u", "allowed_in": "infrared", "gruneisen_parameter": null, "slope_cm-1_per_GPa": null, "kinetic_energy_and_motion": "Sn 60%, Te 38%"}, {"frequency_cm-1": 41, "symmetry": "B3u", "allowed_in": "infrared", "gruneisen_parameter": null, "slope_cm-1_per_GPa": null, "kinetic_energy_and_motion": "Sn 64%, Te 33%"}, {"frequency_cm-1": 49, "symmetry": "B3g", "allowed_in": "Raman", "gruneisen_parameter": null, "slope_cm-1_per_GPa": null, "kinetic_energy_and_motion": "Sn 95%"}, {"frequency_cm-1": 61, "symmetry": "B2g", "allowed_in": "Raman", "gruneisen_parameter": 2.9, "slope_cm-1_per_GPa": 3.9, "kinetic_energy_and_motion": "Sn 98%"}, {"frequency_cm-1": 61, "symmetry": "B2u", "allowed_in": "infrared", "gruneisen_parameter": -0.2, "slope_cm-1_per_GPa": -0.3, "kinetic_energy_and_motion": "Te 81%, Ca 15%"}, {"frequency_cm-1": 64, "symmetry": "B3g", "allowed_in": "Raman", "gruneisen_parameter": 5.7, "slope_cm-1_per_GPa": 8.0, "kinetic_energy_and_motion": "Te 95%"}, {"frequency_cm-1": 79, "symmetry": "B1u", "allowed_in": "infrared", "gruneisen_parameter": 4.0, "slope_cm-1_per_GPa": 7.0, "kinetic_energy_and_motion": "Sn 61%, Te 39%"}, {"frequency_cm-1": 87, "symmetry": "B3u", "allowed_in": "infrared", "gruneisen_parameter": 1.7, "slope_cm-1_per_GPa": 3.3, "kinetic_energy_and_motion": "Te 94%"}, {"frequency_cm-1": 92, "symmetry": "B2g", "allowed_in": "Raman", "gruneisen_parameter": 2.2, "slope_cm-1_per_GPa": 4.5, "kinetic_energy_and_motion": "Te 98%"}, {"frequency_cm-1": 92, "symmetry": "Ag", "allowed_in": "Raman", "gruneisen_parameter": 1.0, "slope_cm-1_per_GPa": 2.1, "kinetic_energy_and_motion": "Sn 57%, Te 43%"}, {"frequency_cm-1": 95, "symmetry": "B1u", "allowed_in": "infrared", "gruneisen_parameter": 1.1, "slope_cm-1_per_GPa": 2.5, "kinetic_energy_and_motion": "Te 95%"}, {"frequency_cm-1": 111, "symmetry": "Ag", "allowed_in": "Raman", "gruneisen_parameter": 2.0, "slope_cm-1_per_GPa": 4.9, "kinetic_energy_and_motion": "Te 57%, Sn 43%"}, {"frequency_cm-1": 156, "symmetry": "B3u", "allowed_in": "infrared", "gruneisen_parameter": 2.2, "slope_cm-1_per_GPa": 7.6, "kinetic_energy_and_motion": "Ca 85%, Te 15%; stretches Ca–Te"}, {"frequency_cm-1": 172, "symmetry": "B1u", "allowed_in": "infrared", "gruneisen_parameter": 1.9, "slope_cm-1_per_GPa": 7.3, "kinetic_energy_and_motion": "Ca 89%; stretches Ca–Te"}, {"frequency_cm-1": 176, "symmetry": "B2u", "allowed_in": "infrared", "gruneisen_parameter": 2.22, "slope_cm-1_per_GPa": 8.7, "kinetic_energy_and_motion": "Ca 77%, Te 23%; stretches Ca–Te"}], "bulk_modulus_GPa": 45, "percent_change_of_axes_for_1_percent_of_volume": {"a": 0.34, "b": 0.33, "c": 0.32}}, "structure": {"cell": {"a": 4.492, "b": 6.334, "c": 13.536}, "sites": [["Ca", "2a", 0, 0, 0], ["Sn", "4i", 0, 0, 0.3339], ["Te", "2d", 0.5, 0, 0.5], ["Te", "4j", 0.5, 0, 0.1668]], "relaxed_in": "r²SCAN+rVV10", "starting_structure": "a calculated one from the Alexandria database"}, "ground_state": {"method": "r²SCAN+rVV10", "program": "dft", "energy_above_hull_meV_per_atom": 28, "magnetic_order": "none"}, "notes_on_the_results": {"notes": ["The line at 22 cm⁻¹ would turn imaginary within the range of volume, so its slope holds only close to the relaxed crystal.", "A separate calculation of its harmonic spectrum, by frozen waves, found no imaginary mode at its own wavevectors."]}, "run_times": {"this_property": ["r²SCAN+rVV10 relaxation in a fixed cell, 6 runs (6 atoms, 192 k-points): from 5 s to 10 s (both of those: 2 steps) on 16 vCPUs (AMD EPYC), summing to 48 s.", "r²SCAN+rVV10 finite-difference Γ-point phonons with their ground state, 4 runs (6 atoms): from 94 s (192 k-points) to 4.5 min (960 k-points) on 16 vCPUs, summing to 12 min.", "Together these used 3.5 vCPU-hours."]}}